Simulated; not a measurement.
{"formula": "GaSeS", "space_group": "P1", "property": "infrared spectrum", "method": {"name": "r²SCAN+rVV10, from the harmonic vibrations at Γ and the Born charges, with the response to a field in r²SCAN", "program": "dft", "known_error": "In our tests of r²SCAN on 200 measured infrared and Raman lines of 41 crystals, half of the frequencies were within 1.6% and nine in ten within 7%, soft ones worst, but no intensity was compared with a measurement."}, "notes": ["By symmetry, the optical modes are 15A, seen in both Raman and infrared spectra.", "Only a few kinds of bond are examined in naming a mode's motion, so it may also stretch others.", "The lines are at their harmonic, transverse frequencies. Stability away from Γ wasn't calculated. Intensities are areas, averaged over directions and for a mole of the formula as it's written. A relative one has the largest as 100. Only the main shares of the kinetic energy are given.", "The remaining notes are on the crystal's structure and ground state.", "The gap in r²SCAN+rVV10 is typically 20 to 30% too narrow, by our tests."], "structure": {"cell": {"a": 3.754, "b": 5.849, "c": 6.846, "alpha": 70.49, "beta": 85.71, "gamma": 80.56}, "sites": [["Ga", "1a", 0, 0, 0], ["Ga", "1a", 0.3156, 0.5752, 0.7415], ["Se", "1a", 0.8247, 0.6757, 0.4974], ["Se", "1a", 0.9075, 0.091, 0.3173], ["S", "1a", 0.1682, 0.5984, 0.0521], ["S", "1a", 0.4832, 0.1596, 0.789]], "relaxed_in": "r²SCAN+rVV10", "starting_structure": "a calculated one from the Alexandria database"}, "values": {"infrared_active_lines": 15, "strongest_line_cm-1": 319, "its_intensity_km_per_mol": 244, "total_intensity_km_per_mol": 827, "highest_polar_longitudinal_frequency_cm-1": 421, "lines": [{"frequency_cm-1": 68, "symmetry": "A", "relative_intensity": 0, "raman_active": true, "kinetic_energy": "Ga 47%, Se 47%"}, {"frequency_cm-1": 76, "symmetry": "A", "relative_intensity": 4, "raman_active": true, "kinetic_energy": "Se 63%, Ga 30%"}, {"frequency_cm-1": 86, "symmetry": "A", "relative_intensity": 2, "raman_active": true, "kinetic_energy": "Se 39%, S 37%, Ga 24%"}, {"frequency_cm-1": 102, "symmetry": "A", "relative_intensity": 10, "raman_active": true, "kinetic_energy": "S 62%, Se 22%, Ga 16%"}, {"frequency_cm-1": 116, "symmetry": "A", "relative_intensity": 0, "raman_active": true, "kinetic_energy": "Ga 46%, Se 36%, S 18%"}, {"frequency_cm-1": 160, "symmetry": "A", "relative_intensity": 7, "raman_active": true, "kinetic_energy": "Ga 73%, S 23%"}, {"frequency_cm-1": 205, "symmetry": "A", "relative_intensity": 4, "raman_active": true, "kinetic_energy": "Se 58%, Ga 27%"}, {"frequency_cm-1": 215, "symmetry": "A", "relative_intensity": 15, "raman_active": true, "kinetic_energy": "Se 50%, Ga 47%"}, {"frequency_cm-1": 234, "symmetry": "A", "relative_intensity": 5, "raman_active": true, "kinetic_energy": "Se 43%, S 41%, Ga 16%"}, {"frequency_cm-1": 255, "symmetry": "A", "relative_intensity": 46, "raman_active": true, "kinetic_energy": "Se 41%, S 36%, Ga 22%", "motion": "stretches Ga–S"}, {"frequency_cm-1": 263, "symmetry": "A", "relative_intensity": 34, "raman_active": true, "kinetic_energy": "Se 50%, S 36%", "motion": "stretches Ga–S"}, {"frequency_cm-1": 285, "symmetry": "A", "relative_intensity": 46, "raman_active": true, "kinetic_energy": "Ga 46%, S 41%", "motion": "stretches Ga–S"}, {"frequency_cm-1": 319, "symmetry": "A", "relative_intensity": 100, "raman_active": true, "kinetic_energy": "S 72%, Ga 25%", "motion": "stretches Ga–S"}, {"frequency_cm-1": 367, "symmetry": "A", "relative_intensity": 11, "raman_active": true, "kinetic_energy": "S 74%, Ga 25%", "motion": "stretches Ga–S"}, {"frequency_cm-1": 399, "symmetry": "A", "relative_intensity": 55, "raman_active": true, "kinetic_energy": "S 74%, Ga 26%", "motion": "stretches Ga–S"}]}, "ground_state": {"method": "r²SCAN+rVV10", "program": "dft", "energy_above_hull_meV_per_atom": 92, "magnetic_order": "none"}, "notes_on_the_results": {"notes": ["The Born charges, as means over directions and each element's atoms, are 2.73 for Ga, −0.61 for Se and −2.13 for S. A line's dipole needn't follow from the mean Born charges, since their principal values run from −1.57 to 1.14 for Se and from −2.84 to −1.06 for S."]}, "run_times": {"this_property": ["r²SCAN+rVV10 finite-difference Γ-point phonons with their ground state (6 atoms, 160 k-points): 1.8 min on 16 vCPUs (Intel Xeon).", "r²SCAN DFPT permittivity and Born charges with their ground state (6 atoms, 160 k-points, further k-points of its own for the field's response): 51 s on 16 vCPUs (Intel Xeon).", "Together these used 42 vCPU-minutes."]}}